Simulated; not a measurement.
{"formula": "V3MoS8", "space_group": "Cm", "property": "magnetic moments under pressure", "method": {"name": "r²SCAN+rVV10, from cells of slightly less and more volume with the shape and atoms relaxed, at 0 K", "program": "dft", "known_error": "In our tests of r²SCAN on three strongly magnetic metals, the net moment's fall with pressure was within 12% of the measured one in two of them, but three times too small in YFe₂, and in 29 crystals whose d ln m/d ln V was 1 or more, another meta-GGA found no magnetic order in half, and typically differed by a factor of two in the rest."}, "notes": ["Its molecules, chains or layers are only weakly bound to one another, so the modulus, and any slope per GPa, is rough.", "The remaining notes are on the crystal's structure and ground state.", "Without a U, r²SCAN+rVV10 can turn an insulating sulfide or selenide with moments into a metal, as r²SCAN did GaV₄S₈ in our tests, though most such metals had no gap in HSE06 either.", "r²SCAN+rVV10 can give a metal moments that are too large, or that the real one lacks, and can choose the wrong order."], "caution": "The crystal's structure or ground state is in some doubt; see the notes after the results.", "structure": {"cell": {"a": 24.151, "b": 3.174, "c": 5.515, "beta": 94.37}, "sites": [["V", "2a", 0, 0, 0], ["V", "2a", 0.2506, 0, 0.7456], ["V", "2a", 0.5001, 0, 0.5], ["Mo", "2a", 0.7506, 0, 0.2528], ["S", "2a", 0.0616, 0, 0.3535], ["S", "2a", 0.1879, 0, 0.0574], ["S", "2a", 0.3134, 0, 0.0993], ["S", "2a", 0.4388, 0, 0.8125], ["S", "2a", 0.5615, 0, 0.8537], ["S", "2a", 0.6885, 0, 0.5696], ["S", "2a", 0.8129, 0, 0.611], ["S", "2a", 0.9388, 0, 0.3129]], "relaxed_in": "r²SCAN+rVV10", "starting_structure": "a guess, made by putting other elements into another crystal's structure, and relaxing or resizing it with learned potentials"}, "values": {"log_moment_slope_with_log_volume": 0.9, "hydrostatic_bulk_modulus_GPa": 37.5}, "ground_state": {"method": "r²SCAN+rVV10", "program": "dft", "energy_above_hull_meV_per_atom": 26, "magnetic_order": "ferromagnetic", "kind_of_order_is_decided_in_this_method": false}, "notes_on_the_results": {"notes": ["With 2% less and more volume (steps of 0.02 in ln V), and the shape and atoms relaxed, in the same magnetic order, the pressure changes by +0.83 and −0.67 GPa, which is a bulk modulus of 37.5 GPa. Each 1% of volume changes a by 0.78%, b by 0.10% and c by 0.11%, and the angles too.", "The integral of the spin density's size, which is 0.30 μB per atom, changes by −2.02% when squeezed and by +1.58% when stretched, so d ln m/d ln V is 0.90. The net moment changes by −0.044 and +0.028 μB per formula unit.", "The remaining notes are on the crystal's structure and ground state.", "The magnetic order is undecided, since the lowest states are too close to rank with confidence."]}, "run_times": {"this_property": ["r²SCAN+rVV10 relaxation in a fixed cell, 7 runs (12 atoms, 480 k-points, spin-polarised): from 53 s (1 step) to 2.5 min (5 steps) on 16 vCPUs (AMD EPYC), summing to 13 min."]}}